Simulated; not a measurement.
{"material": "amorphous Tm₀.₇B₀.₃O₁.₅ on 4H-SiC", "family": "amorphous insulators on GaN and silicon carbide", "design": {"channel": "4H-SiC", "host": "Tm", "guest": "B", "share": 0.3, "nitrogen": 0}, "what": "one periodic stack of amorphous Tm₀.₇B₀.₃O₁.₅ and 4H-SiC(0001), with two interfaces", "formula": "Tm28B12C120H24O72Si120", "method": "Quenched from the melt with the learned potential PET-MAD, and partly relaxed in r²SCAN (our DFT code) with the channel's inner planes held. The barriers use this stack's line-up, HSE06 edges for the channel, and dielectric-dependent PBE0 edges for the vibrating glass. The channel is two mirrored halves, whose backs are capped with hydrogen and face each other across a gap.", "check_against_measurements": {"summary": "Barriers for holes were compared with 18 photoemission values from three groups, mostly of simple oxides on GaN. A change of insulator within one group's values was 0.63 eV off, against 1.03 eV for predicting no change, but among the metal oxides alone it was hardly better than predicting no change. Barriers for electrons failed the same check (1.6 eV off, no better than no change), and oxynitrides, the interface's own dipole and the other properties are unchecked.", "properties": {"barrier for holes": {"bar": "missed, with an error in a change of 0.63 eV, where 0.5 was allowed and predicting no change gives 1.03", "least_change_taken_as_resolved": "0.65 eV"}}, "failed": {"barrier for electrons": "an error in a change of 1.63 eV, against a bar of 0.50 and 1.60 for predicting no change"}}, "known_limit": "Against 12 measured cases on GaN and SiC, ten of this method's conduction edges were within about 0.8 eV, as often high as low. MgO's was about 3 eV too low, and that of an oxide of Al and Ti 1.5 eV too high. So a change in the barrier for electrons between insulators was no better than predicting none. Where our DFT code holds a lanthanide's 4f shell in the core, it uses pslibrary's PAW files with an added f projector. That projector was set by agreement with VASP, so a repeat in VASP isn't wholly independent.", "caveats": ["The learned potential treated Tm as Lu. DFT has Tm with its 4f shell in the core, so the edges leave out any 4f levels.", "By our own rule, a cell is partly crystallised if its cations' strongest Bragg peak is over half a perfect crystal's. Glassy ones have 0.15 to 0.4 of it, and some lie between.", "The hybrid's gaps of these glasses can miss those of real films by about 2 eV either way. Silica's is 9.9 eV against a measured 8.9 (Afanas'ev and Stesmans, 2000), and MgO's barriers on GaN are 2.3 eV for holes and 0.1 for electrons, against a measured 1.2 and 2.8 (Supardan and colleagues, 2019)."], "quench_ps": 14.1, "partly_crystallised": false, "strongest_bragg_peak_of_the_cations": 0.235, "barriers_ev": {"electrons": 1.199, "holes": 2.174}, "r2scan_gap_at_one_k_point_ev": 3.001, "largest_force_left_ev_angstrom": 0.204, "structure_from_learned_potential": {"lattice_angstrom": [[9.228, 5.328, 0.0], [-9.228, 5.328, 0.0], [0.0, 0.0, 44.265]], "sites_fractional": [["Si", 0.0043, 0.5036, 0.6194], ["Si", 0.1671, 0.8373, 0.6185], ["Si", 0.0005, 0.0034, 0.6214], ["Si", 0.1687, 0.3371, 0.6207], ["Si", 0.3365, 0.6763, 0.6182], ["Si", 0.3349, 0.1716, 0.6198], ["Si", 0.5018, 0.5014, 0.6191], ["Si", 0.6685, 0.8387, 0.6182], ["Si", 0.4993, 0.9994, 0.6153], ["Si", 0.663, 0.3284, 0.618], ["Si", 0.8327, 0.6683, 0.6187], ["Si", 0.8336, 0.1696, 0.6204], ["C", 0.1679, 0.6701, 0.6046], ["C", 0.3336, 0.0042, 0.6043], ["C", 0.1671, 0.1694, 0.6062], ["C", 0.3345, 0.5049, 0.6064], ["C", 0.5016, 0.835, 0.6031], ["C", 0.5001, 0.3352, 0.6045], ["C", 0.6667, 0.6689, 0.6048], ["C", 0.8364, 0.0043, 0.6055], ["C", 0.6671, 0.1657, 0.6041], ["C", 0.8335, 0.4994, 0.6058], ["C", 0.9993, 0.8366, 0.6055], ["C", 0.0021, 0.3359, 0.6057], ["Si", 0.1666, 0.6669, 0.562], ["Si", 0.3329, 0.0011, 0.5618], ["Si", 0.1662, 0.1669, 0.5629], ["Si", 0.3332, 0.5007, 0.5627], ["Si", 0.5002, 0.8331, 0.5612], ["Si", 0.4998, 0.3336, 0.562], ["Si", 0.6666, 0.6669, 0.5622], ["Si", 0.8345, 0.001, 0.5626], ["Si", 0.6672, 0.1666, 0.5617], ["Si", 0.8334, 0.4998, 0.5625], ["Si", 0.9996, 0.8343, 0.5625], ["Si", 0.0004, 0.3335, 0.5627], ["C", 0.1667, 0.5, 0.5481], ["C", 0.3333, 0.8333, 0.5481], ["C", 0.1667, 1.0, 0.5481], ["C", 0.3333, 0.3333, 0.5481], ["C", 0.5, 0.6667, 0.5481], ["C", 0.5, 0.1667, 0.5481], ["C", 0.6667, 0.5, 0.5481], ["C", 0.8333, 0.8333, 0.5481], ["C", 0.6667, 1.0, 0.5481], ["C", 0.8333, 0.3333, 0.5481], ["C", 0.0, 0.6667, 0.5481], ["C", 0.0, 0.1667, 0.5481], ["Si", 0.1667, 0.5, 0.5053], ["Si", 0.3333, 0.8333, 0.5053], ["Si", 0.1667, 1.0, 0.5053], ["Si", 0.3333, 0.3333, 0.5053], ["Si", 0.5, 0.6667, 0.5053], ["Si", 0.5, 0.1667, 0.5053], ["Si", 0.6667, 0.5, 0.5053], ["Si", 0.8333, 0.8333, 0.5053], ["Si", 0.6667, 1.0, 0.5053], ["Si", 0.8333, 0.3333, 0.5053], ["Si", 0.0, 0.6667, 0.5053], ["Si", 0.0, 0.1667, 0.5053], ["C", 0.1667, 0.6667, 0.4911], ["C", 0.3333, 0.0, 0.4911], ["C", 0.1667, 0.1667, 0.4911], ["C", 0.3333, 0.5, 0.4911], ["C", 0.5, 0.8333, 0.4911], ["C", 0.5, 0.3333, 0.4911], ["C", 0.6667, 0.6667, 0.4911], ["C", 0.8333, 0.0, 0.4911], ["C", 0.6667, 0.1667, 0.4911], ["C", 0.8333, 0.5, 0.4911], ["C", 0.0, 0.8333, 0.4911], ["C", 0.0, 0.3333, 0.4911], ["Si", 0.1667, 0.6667, 0.4484], ["Si", 0.3333, 0.0, 0.4484], ["Si", 0.1667, 0.1667, 0.4484], ["Si", 0.3333, 0.5, 0.4484], ["Si", 0.5, 0.8333, 0.4484], ["Si", 0.5, 0.3333, 0.4484], ["Si", 0.6667, 0.6667, 0.4484], ["Si", 0.8333, 0.0, 0.4484], ["Si", 0.6667, 0.1667, 0.4484], ["Si", 0.8333, 0.5, 0.4484], ["Si", 0.0, 0.8333, 0.4484], ["Si", 0.0, 0.3333, 0.4484], ["C", 1.0, 0.5, 0.4343], ["C", 0.1667, 0.8333, 0.4343], ["C", 0.0, 0.0, 0.4343], ["C", 0.1667, 0.3333, 0.4343], ["C", 0.3333, 0.6667, 0.4343], ["C", 0.3333, 0.1667, 0.4343], ["C", 0.5, 0.5, 0.4343], ["C", 0.6667, 0.8333, 0.4343], ["C", 0.5, 1.0, 0.4343], ["C", 0.6667, 0.3333, 0.4343], ["C", 0.8333, 0.6667, 0.4343], ["C", 0.8333, 0.1667, 0.4343], ["Si", 1.0, 0.5, 0.3916], ["Si", 0.1667, 0.8333, 0.3916], ["Si", 0.0, 0.0, 0.3916], ["Si", 0.1667, 0.3333, 0.3916], ["Si", 0.3333, 0.6667, 0.3916], ["Si", 0.3333, 0.1667, 0.3916], ["Si", 0.5, 0.5, 0.3916], ["Si", 0.6667, 0.8333, 0.3916], ["Si", 0.5, 1.0, 0.3916], ["Si", 0.6667, 0.3333, 0.3916], ["Si", 0.8333, 0.6667, 0.3916], ["Si", 0.8333, 0.1667, 0.3916], ["C", 0.1667, 0.6667, 0.3773], ["C", 0.3333, 0.0, 0.3773], ["C", 0.1667, 0.1667, 0.3773], ["C", 0.3333, 0.5, 0.3773], ["C", 0.5, 0.8333, 0.3773], ["C", 0.5, 0.3333, 0.3773], ["C", 0.6667, 0.6667, 0.3773], ["C", 0.8333, 0.0, 0.3773], ["C", 0.6667, 0.1667, 0.3773], ["C", 0.8333, 0.5, 0.3773], ["C", 0.0, 0.8333, 0.3773], ["C", 0.0, 0.3333, 0.3773], ["H", 0.1667, 0.6667, 0.3531], ["H", 0.3333, 0.0, 0.3531], ["H", 0.1667, 0.1667, 0.3531], ["H", 0.3333, 0.5, 0.3531], ["H", 0.5, 0.8333, 0.3531], ["H", 0.5, 0.3333, 0.3531], ["H", 0.6667, 0.6667, 0.3531], ["H", 0.8333, 0.0, 0.3531], ["H", 0.6667, 0.1667, 0.3531], ["H", 0.8333, 0.5, 0.3531], ["H", 0.0, 0.8333, 0.3531], ["H", 0.0, 0.3333, 0.3531], ["Si", 0.0032, 0.5034, 0.0028], ["Si", 0.1661, 0.834, 0.9988], ["Si", 0.9994, 0.0031, 0.999], ["Si", 0.1624, 0.3377, 0.0013], ["Si", 0.3361, 0.6697, 0.998], ["Si", 0.3378, 0.1747, 0.9992], ["Si", 0.501, 0.5008, 0.0027], ["Si", 0.6655, 0.828, 0.0026], ["Si", 0.5011, 0.9993, 0.9988], ["Si", 0.669, 0.3351, 0.9987], ["Si", 0.8264, 0.6673, 0.9989], ["Si", 0.8275, 0.1668, 0.9994], ["C", 0.1705, 0.6704, 0.0142], ["C", 0.3341, 0.0031, 0.0126], ["C", 0.167, 0.1705, 0.0133], ["C", 0.3322, 0.5014, 0.0139], ["C", 0.5003, 0.834, 0.0142], ["C", 0.5027, 0.3351, 0.0145], ["C", 0.666, 0.6649, 0.0167], ["C", 0.8322, 0.0008, 0.0135], ["C", 0.664, 0.167, 0.0141], ["C", 0.8346, 0.5041, 0.0132], ["C", 0.9971, 0.834, 0.0127], ["C", 0.9955, 0.3324, 0.0153], ["Si", 0.1681, 0.668, 0.0568], ["Si", 0.3337, 0.0007, 0.0561], ["Si", 0.1668, 0.1672, 0.0566], ["Si", 0.333, 0.5006, 0.0569], ["Si", 0.4996, 0.8335, 0.0568], ["Si", 0.5005, 0.333, 0.057], ["Si", 0.667, 0.6664, 0.0581], ["Si", 0.8333, 0.0004, 0.0567], ["Si", 0.6659, 0.1665, 0.0566], ["Si", 0.8332, 0.501, 0.0566], ["Si", 0.9991, 0.8332, 0.0561], ["Si", 0.9988, 0.3327, 0.0575], ["C", 0.1667, 0.5, 0.071], ["C", 0.3333, 0.8333, 0.071], ["C", 0.1667, 1.0, 0.071], ["C", 0.3333, 0.3333, 0.071], ["C", 0.5, 0.6667, 0.071], ["C", 0.5, 0.1667, 0.071], ["C", 0.6667, 0.5, 0.071], ["C", 0.8333, 0.8333, 0.071], ["C", 0.6667, 1.0, 0.071], ["C", 0.8333, 0.3333, 0.071], ["C", 0.0, 0.6667, 0.071], ["C", 0.0, 0.1667, 0.071], ["Si", 0.1667, 0.5, 0.1138], ["Si", 0.3333, 0.8333, 0.1138], ["Si", 0.1667, 1.0, 0.1138], ["Si", 0.3333, 0.3333, 0.1138], ["Si", 0.5, 0.6667, 0.1138], ["Si", 0.5, 0.1667, 0.1138], ["Si", 0.6667, 0.5, 0.1138], ["Si", 0.8333, 0.8333, 0.1138], ["Si", 0.6667, 1.0, 0.1138], ["Si", 0.8333, 0.3333, 0.1138], ["Si", 0.0, 0.6667, 0.1138], ["Si", 0.0, 0.1667, 0.1138], ["C", 0.1667, 0.6667, 0.128], ["C", 0.3333, 0.0, 0.128], ["C", 0.1667, 0.1667, 0.128], ["C", 0.3333, 0.5, 0.128], ["C", 0.5, 0.8333, 0.128], ["C", 0.5, 0.3333, 0.128], ["C", 0.6667, 0.6667, 0.128], ["C", 0.8333, 0.0, 0.128], ["C", 0.6667, 0.1667, 0.128], ["C", 0.8333, 0.5, 0.128], ["C", 0.0, 0.8333, 0.128], ["C", 0.0, 0.3333, 0.128], ["Si", 0.1667, 0.6667, 0.1707], ["Si", 0.3333, 0.0, 0.1707], ["Si", 0.1667, 0.1667, 0.1707], ["Si", 0.3333, 0.5, 0.1707], ["Si", 0.5, 0.8333, 0.1707], ["Si", 0.5, 0.3333, 0.1707], ["Si", 0.6667, 0.6667, 0.1707], ["Si", 0.8333, 0.0, 0.1707], ["Si", 0.6667, 0.1667, 0.1707], ["Si", 0.8333, 0.5, 0.1707], ["Si", 0.0, 0.8333, 0.1707], ["Si", 0.0, 0.3333, 0.1707], ["C", 1.0, 0.5, 0.1847], ["C", 0.1667, 0.8333, 0.1847], ["C", 0.0, 0.0, 0.1847], ["C", 0.1667, 0.3333, 0.1847], ["C", 0.3333, 0.6667, 0.1847], ["C", 0.3333, 0.1667, 0.1847], ["C", 0.5, 0.5, 0.1847], ["C", 0.6667, 0.8333, 0.1847], ["C", 0.5, 1.0, 0.1847], ["C", 0.6667, 0.3333, 0.1847], ["C", 0.8333, 0.6667, 0.1847], ["C", 0.8333, 0.1667, 0.1847], ["Si", 1.0, 0.5, 0.2275], ["Si", 0.1667, 0.8333, 0.2275], ["Si", 0.0, 0.0, 0.2275], ["Si", 0.1667, 0.3333, 0.2275], ["Si", 0.3333, 0.6667, 0.2275], ["Si", 0.3333, 0.1667, 0.2275], ["Si", 0.5, 0.5, 0.2275], ["Si", 0.6667, 0.8333, 0.2275], ["Si", 0.5, 1.0, 0.2275], ["Si", 0.6667, 0.3333, 0.2275], ["Si", 0.8333, 0.6667, 0.2275], ["Si", 0.8333, 0.1667, 0.2275], ["C", 0.1667, 0.6667, 0.2418], ["C", 0.3333, 0.0, 0.2418], ["C", 0.1667, 0.1667, 0.2418], ["C", 0.3333, 0.5, 0.2418], ["C", 0.5, 0.8333, 0.2418], ["C", 0.5, 0.3333, 0.2418], ["C", 0.6667, 0.6667, 0.2418], ["C", 0.8333, 0.0, 0.2418], ["C", 0.6667, 0.1667, 0.2418], ["C", 0.8333, 0.5, 0.2418], ["C", 0.0, 0.8333, 0.2418], ["C", 0.0, 0.3333, 0.2418], ["H", 0.1667, 0.6667, 0.2659], ["H", 0.3333, 0.0, 0.2659], ["H", 0.1667, 0.1667, 0.2659], ["H", 0.3333, 0.5, 0.2659], ["H", 0.5, 0.8333, 0.2659], ["H", 0.5, 0.3333, 0.2659], ["H", 0.6667, 0.6667, 0.2659], ["H", 0.8333, 0.0, 0.2659], ["H", 0.6667, 0.1667, 0.2659], ["H", 0.8333, 0.5, 0.2659], ["H", 0.0, 0.8333, 0.2659], ["H", 0.0, 0.3333, 0.2659], ["O", 0.8346, 0.1765, 0.6569], ["O", 0.475, 0.4423, 0.7445], ["O", 0.4993, 0.0689, 0.7583], ["O", 0.012, 0.5124, 0.6567], ["O", 0.739, 0.8328, 0.8546], ["O", 0.7523, 0.2384, 0.8909], ["Tm", 0.6351, 0.6848, 0.683], ["Tm", 0.9547, 0.1451, 0.9302], ["O", 0.691, 0.7672, 0.7308], ["O", 0.3563, 0.725, 0.8373], ["O", 0.111, 0.7278, 0.7145], ["O", 0.7869, 0.6591, 0.9616], ["B", 0.1488, 0.2542, 0.8869], ["O", 0.116, 0.4208, 0.8049], ["O", 0.3467, 0.6738, 0.9615], ["O", 0.5807, 0.8365, 0.7774], ["O", 0.4275, 0.5414, 0.7989], ["Tm", 0.1834, 0.0131, 0.9364], ["O", 0.4812, 0.1442, 0.8457], ["Tm", 0.5812, 0.4612, 0.7963], ["Tm", 0.192, 0.6379, 0.8046], ["O", 0.9389, 0.7965, 0.8485], ["O", 0.5025, 0.4972, 0.6562], ["B", 0.1434, 0.825, 0.8968], ["Tm", 0.3913, 0.9178, 0.8605], ["Tm", 0.8038, 0.7619, 0.895], ["O", 0.2609, 0.9597, 0.8946], ["Tm", 0.4538, 0.6409, 0.7521], ["O", 0.6601, 0.8434, 0.6547], ["O", 0.1434, 0.3538, 0.9637], ["B", 0.4043, 0.1023, 0.7733], ["O", 0.0082, 0.0179, 0.9619], ["O", 0.6977, 0.4541, 0.754], ["O", 0.9378, 0.0888, 0.7303], ["O", 0.1469, 0.1982, 0.7886], ["O", 0.5113, 0.2793, 0.9057], ["O", 0.3443, 0.1842, 0.6569], ["O", 0.8124, 0.6558, 0.7097], ["O", 0.2585, 0.151, 0.8402], ["Tm", 0.4698, 0.1335, 0.6858], ["Tm", 0.6698, 0.3617, 0.8694], ["B", 0.5805, 0.4127, 0.7355], ["O", 0.3448, 0.7129, 0.656], ["O", 0.6757, 0.3361, 0.9624], ["Tm", 0.9669, 0.5739, 0.9202], ["O", 0.6026, 0.6447, 0.9218], ["B", 0.8064, 0.7445, 0.732], ["O", 0.9575, 0.5487, 0.7895], ["O", 0.7475, 0.3766, 0.8181], ["O", 0.8882, 0.9241, 0.8094], ["O", 0.5202, 0.5162, 0.9655], ["Tm", 0.9838, 0.1777, 0.6873], ["Tm", 0.5254, 0.8214, 0.9335], ["O", 0.8255, 0.664, 0.6557], ["Tm", 0.3066, 0.8774, 0.7385], ["Tm", 0.5571, 0.7625, 0.8219], ["O", 0.4236, 0.8736, 0.6993], ["B", 0.0143, 0.7287, 0.8396], ["O", 0.7202, 0.6701, 0.8155], ["O", 0.1545, 0.3634, 0.7163], ["O", 0.1447, 0.7022, 0.8906], ["O", 0.5111, 0.9905, 0.9615], ["O", 0.019, 0.8142, 0.9107], ["Tm", 0.119, 0.0066, 0.8073], ["O", 0.1755, 0.3425, 0.6581], ["B", 0.6467, 0.6506, 0.9531], ["O", 0.565, 0.3499, 0.7073], ["Tm", 0.0447, 0.2848, 0.7627], ["O", 0.1615, 0.8348, 0.9625], ["Tm", 0.806, 0.9542, 0.7662], ["O", 0.3452, 0.1942, 0.9621], ["O", 0.6111, 0.9944, 0.8335], ["O", 0.7829, 0.9488, 0.9122], ["Tm", 0.0764, 0.8855, 0.6897], ["O", 0.4861, 0.3681, 0.841], ["B", 0.4059, 0.2161, 0.8417], ["O", 0.6528, 0.3061, 0.6548], ["O", 0.1789, 0.2007, 0.9142], ["O", 0.8277, 0.1605, 0.7796], ["O", 0.022, 0.5019, 0.9653], ["O", 0.1733, 0.8443, 0.6548], ["Tm", 0.1636, 0.5586, 0.6964], ["O", 0.4866, 0.9798, 0.6529], ["Tm", 0.3469, 0.3753, 0.6934], ["Tm", 0.6467, 0.1493, 0.7988], ["O", 0.0044, 0.0099, 0.6593], ["O", 0.6583, 0.79, 0.9661], ["O", 0.2653, 0.6703, 0.7579], ["O", 0.946, 0.577, 0.8412], ["O", 0.0362, 0.3989, 0.9211], ["Tm", 0.2556, 0.3599, 0.8253], ["O", 0.2644, 0.3761, 0.8761], ["O", 0.2731, 0.0335, 0.7103], ["O", 0.0065, 0.1798, 0.8779], ["O", 0.5346, 0.951, 0.8965], ["O", 0.8221, 0.1689, 0.9627], ["Tm", 0.4078, 0.3784, 0.9236], ["O", 0.9154, 0.8054, 0.7519], ["O", 0.7911, 0.5498, 0.8953], ["O", 0.4169, 0.5959, 0.7032], ["O", 0.2621, 0.9907, 0.7751], ["B", 0.0747, 0.4227, 0.9499], ["Tm", 0.9322, 0.5941, 0.7451], ["Tm", 0.6111, 0.1746, 0.9295], ["O", 0.464, 0.2266, 0.7889], ["B", 0.4192, 0.85, 0.6696], ["O", 0.1462, 0.8093, 0.8269], ["Tm", 0.7577, 0.0509, 0.8718], ["B", 0.8198, 0.8036, 0.83], ["O", 0.9363, 0.4419, 0.7153], ["Tm", 0.816, 0.4752, 0.6802], ["B", 0.8813, 0.4961, 0.8154]]}, "structure_after_r2scan": {"lattice_angstrom": [[9.228, 5.328, 0.0], [-9.228, 5.328, 0.0], [0.0, 0.0, 44.265]], "sites_fractional": [["Si", 0.0037, 0.5021, 0.6193], ["Si", 0.1676, 0.8361, 0.6186], ["Si", 0.0006, 0.0005, 0.6207], ["Si", 0.1675, 0.3365, 0.6203], ["Si", 0.336, 0.6749, 0.6183], ["Si", 0.3346, 0.1715, 0.62], ["Si", 0.5019, 0.5004, 0.6194], ["Si", 0.6685, 0.8365, 0.619], ["Si", 0.4995, 0.9979, 0.6154], ["Si", 0.6617, 0.3265, 0.6178], ["Si", 0.8322, 0.6661, 0.6194], ["Si", 0.8323, 0.1684, 0.6198], ["C", 0.1678, 0.6689, 0.6047], ["C", 0.334, 0.0038, 0.6046], ["C", 0.1668, 0.1686, 0.6062], ["C", 0.3347, 0.5041, 0.6065], ["C", 0.502, 0.8336, 0.6033], ["C", 0.4996, 0.3347, 0.6044], ["C", 0.667, 0.6678, 0.6051], ["C", 0.8356, 0.0024, 0.6056], ["C", 0.6662, 0.1643, 0.6037], ["C", 0.8329, 0.4982, 0.6059], ["C", 0.9991, 0.8339, 0.6055], ["C", 0.0013, 0.3349, 0.6054], ["Si", 0.1667, 0.6667, 0.5621], ["Si", 0.3331, 0.0012, 0.5621], ["Si", 0.1663, 0.1668, 0.5629], ["Si", 0.3333, 0.5007, 0.5628], ["Si", 0.5004, 0.8328, 0.5614], ["Si", 0.4997, 0.3335, 0.5621], ["Si", 0.6667, 0.6667, 0.5624], ["Si", 0.8341, 0.0005, 0.5627], ["Si", 0.6669, 0.1662, 0.5616], ["Si", 0.8333, 0.4996, 0.5626], ["Si", 0.9994, 0.8336, 0.5626], ["Si", 0.0003, 0.3333, 0.5627], ["C", 0.1667, 0.5, 0.5481], ["C", 0.3333, 0.8333, 0.5481], ["C", 0.1667, 1.0, 0.5481], ["C", 0.3333, 0.3333, 0.5481], ["C", 0.5, 0.6667, 0.5481], ["C", 0.5, 0.1667, 0.5481], ["C", 0.6667, 0.5, 0.5481], ["C", 0.8333, 0.8333, 0.5481], ["C", 0.6667, 1.0, 0.5481], ["C", 0.8333, 0.3333, 0.5481], ["C", 0.0, 0.6667, 0.5481], ["C", 0.0, 0.1667, 0.5481], ["Si", 0.1667, 0.5, 0.5053], ["Si", 0.3333, 0.8333, 0.5053], ["Si", 0.1667, 1.0, 0.5053], ["Si", 0.3333, 0.3333, 0.5053], ["Si", 0.5, 0.6667, 0.5053], ["Si", 0.5, 0.1667, 0.5053], ["Si", 0.6667, 0.5, 0.5053], ["Si", 0.8333, 0.8333, 0.5053], ["Si", 0.6667, 1.0, 0.5053], ["Si", 0.8333, 0.3333, 0.5053], ["Si", 0.0, 0.6667, 0.5053], ["Si", 0.0, 0.1667, 0.5053], ["C", 0.1667, 0.6667, 0.4911], ["C", 0.3333, 0.0, 0.4911], ["C", 0.1667, 0.1667, 0.4911], ["C", 0.3333, 0.5, 0.4911], ["C", 0.5, 0.8333, 0.4911], ["C", 0.5, 0.3333, 0.4911], ["C", 0.6667, 0.6667, 0.4911], ["C", 0.8333, 0.0, 0.4911], ["C", 0.6667, 0.1667, 0.4911], ["C", 0.8333, 0.5, 0.4911], ["C", 0.0, 0.8333, 0.4911], ["C", 0.0, 0.3333, 0.4911], ["Si", 0.1667, 0.6667, 0.4484], ["Si", 0.3333, 0.0, 0.4484], ["Si", 0.1667, 0.1667, 0.4484], ["Si", 0.3333, 0.5, 0.4484], ["Si", 0.5, 0.8333, 0.4484], ["Si", 0.5, 0.3333, 0.4484], ["Si", 0.6667, 0.6667, 0.4484], ["Si", 0.8333, 0.0, 0.4484], ["Si", 0.6667, 0.1667, 0.4484], ["Si", 0.8333, 0.5, 0.4484], ["Si", 0.0, 0.8333, 0.4484], ["Si", 0.0, 0.3333, 0.4484], ["C", 1.0, 0.5, 0.4343], ["C", 0.1667, 0.8333, 0.4343], ["C", 0.0, 0.0, 0.4343], ["C", 0.1667, 0.3333, 0.4343], ["C", 0.3333, 0.6667, 0.4343], ["C", 0.3333, 0.1667, 0.4343], ["C", 0.5, 0.5, 0.4343], ["C", 0.6667, 0.8333, 0.4343], ["C", 0.5, 1.0, 0.4343], ["C", 0.6667, 0.3333, 0.4343], ["C", 0.8333, 0.6667, 0.4343], ["C", 0.8333, 0.1667, 0.4343], ["Si", 1.0, 0.5, 0.3916], ["Si", 0.1667, 0.8333, 0.3916], ["Si", 0.0, 0.0, 0.3916], ["Si", 0.1667, 0.3333, 0.3916], ["Si", 0.3333, 0.6667, 0.3916], ["Si", 0.3333, 0.1667, 0.3916], ["Si", 0.5, 0.5, 0.3916], ["Si", 0.6667, 0.8333, 0.3916], ["Si", 0.5, 1.0, 0.3916], ["Si", 0.6667, 0.3333, 0.3916], ["Si", 0.8333, 0.6667, 0.3916], ["Si", 0.8333, 0.1667, 0.3916], ["C", 0.1667, 0.6667, 0.3773], ["C", 0.3333, 0.0, 0.3773], ["C", 0.1667, 0.1667, 0.3773], ["C", 0.3333, 0.5, 0.3773], ["C", 0.5, 0.8333, 0.3773], ["C", 0.5, 0.3333, 0.3773], ["C", 0.6667, 0.6667, 0.3773], ["C", 0.8333, 0.0, 0.3773], ["C", 0.6667, 0.1667, 0.3773], ["C", 0.8333, 0.5, 0.3773], ["C", 0.0, 0.8333, 0.3773], ["C", 0.0, 0.3333, 0.3773], ["H", 0.1667, 0.6667, 0.3531], ["H", 0.3333, 0.0, 0.3531], ["H", 0.1667, 0.1667, 0.3531], ["H", 0.3333, 0.5, 0.3531], ["H", 0.5, 0.8333, 0.3531], ["H", 0.5, 0.3333, 0.3531], ["H", 0.6667, 0.6667, 0.3531], ["H", 0.8333, 0.0, 0.3531], ["H", 0.6667, 0.1667, 0.3531], ["H", 0.8333, 0.5, 0.3531], ["H", 0.0, 0.8333, 0.3531], ["H", 0.0, 0.3333, 0.3531], ["Si", 0.0038, 0.5, 0.0008], ["Si", 0.1678, 0.8331, 0.9989], ["Si", 0.0021, 0.9995, 0.9988], ["Si", 0.1646, 0.3347, 0.0021], ["Si", 0.335, 0.6661, 0.9985], ["Si", 0.3374, 0.1702, 0.9994], ["Si", 0.4995, 0.4971, 0.0045], ["Si", 0.664, 0.8253, 0.0033], ["Si", 0.501, 0.9964, 0.9992], ["Si", 0.6686, 0.3323, 0.9978], ["Si", 0.8252, 0.665, 0.9984], ["Si", 0.8288, 0.1644, 0.9991], ["C", 0.1686, 0.6669, 0.0137], ["C", 0.335, 0.001, 0.0132], ["C", 0.1678, 0.1675, 0.0135], ["C", 0.332, 0.4991, 0.0149], ["C", 0.4995, 0.8316, 0.0146], ["C", 0.5027, 0.3313, 0.0147], ["C", 0.6663, 0.6629, 0.0172], ["C", 0.8334, 0.9982, 0.013], ["C", 0.6651, 0.1655, 0.0136], ["C", 0.8349, 0.5012, 0.0119], ["C", 0.9972, 0.8306, 0.0125], ["C", 0.9966, 0.3308, 0.0149], ["Si", 0.1674, 0.667, 0.0565], ["Si", 0.334, 0.0005, 0.0562], ["Si", 0.167, 0.1666, 0.0566], ["Si", 0.3327, 0.5002, 0.0573], ["Si", 0.4992, 0.833, 0.057], ["Si", 0.5006, 0.3319, 0.0571], ["Si", 0.6674, 0.6662, 0.0583], ["Si", 0.8336, 0.0, 0.0565], ["Si", 0.6661, 0.1665, 0.0563], ["Si", 0.8336, 0.5005, 0.056], ["Si", 0.9989, 0.8323, 0.056], ["Si", 0.9988, 0.3326, 0.0571], ["C", 0.1667, 0.5, 0.071], ["C", 0.3333, 0.8333, 0.071], ["C", 0.1667, 1.0, 0.071], ["C", 0.3333, 0.3333, 0.071], ["C", 0.5, 0.6667, 0.071], ["C", 0.5, 0.1667, 0.071], ["C", 0.6667, 0.5, 0.071], ["C", 0.8333, 0.8333, 0.071], ["C", 0.6667, 1.0, 0.071], ["C", 0.8333, 0.3333, 0.071], ["C", 0.0, 0.6667, 0.071], ["C", 0.0, 0.1667, 0.071], ["Si", 0.1667, 0.5, 0.1138], ["Si", 0.3333, 0.8333, 0.1138], ["Si", 0.1667, 1.0, 0.1138], ["Si", 0.3333, 0.3333, 0.1138], ["Si", 0.5, 0.6667, 0.1138], ["Si", 0.5, 0.1667, 0.1138], ["Si", 0.6667, 0.5, 0.1138], ["Si", 0.8333, 0.8333, 0.1138], ["Si", 0.6667, 1.0, 0.1138], ["Si", 0.8333, 0.3333, 0.1138], ["Si", 0.0, 0.6667, 0.1138], ["Si", 0.0, 0.1667, 0.1138], ["C", 0.1667, 0.6667, 0.128], ["C", 0.3333, 0.0, 0.128], ["C", 0.1667, 0.1667, 0.128], ["C", 0.3333, 0.5, 0.128], ["C", 0.5, 0.8333, 0.128], ["C", 0.5, 0.3333, 0.128], ["C", 0.6667, 0.6667, 0.128], ["C", 0.8333, 0.0, 0.128], ["C", 0.6667, 0.1667, 0.128], ["C", 0.8333, 0.5, 0.128], ["C", 0.0, 0.8333, 0.128], ["C", 0.0, 0.3333, 0.128], ["Si", 0.1667, 0.6667, 0.1707], ["Si", 0.3333, 0.0, 0.1707], ["Si", 0.1667, 0.1667, 0.1707], ["Si", 0.3333, 0.5, 0.1707], ["Si", 0.5, 0.8333, 0.1707], ["Si", 0.5, 0.3333, 0.1707], ["Si", 0.6667, 0.6667, 0.1707], ["Si", 0.8333, 0.0, 0.1707], ["Si", 0.6667, 0.1667, 0.1707], ["Si", 0.8333, 0.5, 0.1707], ["Si", 0.0, 0.8333, 0.1707], ["Si", 0.0, 0.3333, 0.1707], ["C", 1.0, 0.5, 0.1847], ["C", 0.1667, 0.8333, 0.1847], ["C", 0.0, 0.0, 0.1847], ["C", 0.1667, 0.3333, 0.1847], ["C", 0.3333, 0.6667, 0.1847], ["C", 0.3333, 0.1667, 0.1847], ["C", 0.5, 0.5, 0.1847], ["C", 0.6667, 0.8333, 0.1847], ["C", 0.5, 1.0, 0.1847], ["C", 0.6667, 0.3333, 0.1847], ["C", 0.8333, 0.6667, 0.1847], ["C", 0.8333, 0.1667, 0.1847], ["Si", 1.0, 0.5, 0.2275], ["Si", 0.1667, 0.8333, 0.2275], ["Si", 0.0, 0.0, 0.2275], ["Si", 0.1667, 0.3333, 0.2275], ["Si", 0.3333, 0.6667, 0.2275], ["Si", 0.3333, 0.1667, 0.2275], ["Si", 0.5, 0.5, 0.2275], ["Si", 0.6667, 0.8333, 0.2275], ["Si", 0.5, 1.0, 0.2275], ["Si", 0.6667, 0.3333, 0.2275], ["Si", 0.8333, 0.6667, 0.2275], ["Si", 0.8333, 0.1667, 0.2275], ["C", 0.1667, 0.6667, 0.2418], ["C", 0.3333, 0.0, 0.2418], ["C", 0.1667, 0.1667, 0.2418], ["C", 0.3333, 0.5, 0.2418], ["C", 0.5, 0.8333, 0.2418], ["C", 0.5, 0.3333, 0.2418], ["C", 0.6667, 0.6667, 0.2418], ["C", 0.8333, 0.0, 0.2418], ["C", 0.6667, 0.1667, 0.2418], ["C", 0.8333, 0.5, 0.2418], ["C", 0.0, 0.8333, 0.2418], ["C", 0.0, 0.3333, 0.2418], ["H", 0.1667, 0.6667, 0.2659], ["H", 0.3333, 0.0, 0.2659], ["H", 0.1667, 0.1667, 0.2659], ["H", 0.3333, 0.5, 0.2659], ["H", 0.5, 0.8333, 0.2659], ["H", 0.5, 0.3333, 0.2659], ["H", 0.6667, 0.6667, 0.2659], ["H", 0.8333, 0.0, 0.2659], ["H", 0.6667, 0.1667, 0.2659], ["H", 0.8333, 0.5, 0.2659], ["H", 0.0, 0.8333, 0.2659], ["H", 0.0, 0.3333, 0.2659], ["O", 0.8306, 0.1743, 0.6562], ["O", 0.4767, 0.4312, 0.7385], ["O", 0.464, 0.0755, 0.7617], ["O", 0.0106, 0.5083, 0.6566], ["O", 0.7177, 0.7904, 0.8601], ["O", 0.7599, 0.259, 0.8921], ["Tm", 0.638, 0.6784, 0.6845], ["Tm", 0.9569, 0.1285, 0.9312], ["O", 0.6861, 0.7377, 0.7354], ["O", 0.3482, 0.6934, 0.8382], ["O", 0.1083, 0.7098, 0.7142], ["O", 0.7776, 0.6563, 0.9614], ["B", 0.1307, 0.2244, 0.8826], ["O", 0.121, 0.3773, 0.7961], ["O", 0.343, 0.6654, 0.962], ["O", 0.5637, 0.8341, 0.7781], ["O", 0.4271, 0.5247, 0.7953], ["Tm", 0.1905, 0.0007, 0.9333], ["O", 0.4388, 0.0727, 0.8338], ["Tm", 0.5559, 0.4208, 0.7953], ["Tm", 0.1847, 0.5898, 0.8048], ["O", 0.918, 0.749, 0.849], ["O", 0.5041, 0.4964, 0.6567], ["B", 0.1099, 0.7818, 0.8975], ["Tm", 0.3829, 0.8841, 0.8603], ["Tm", 0.7909, 0.7397, 0.901], ["O", 0.2476, 0.9003, 0.8955], ["Tm", 0.4456, 0.6265, 0.7517], ["O", 0.6609, 0.8358, 0.6557], ["O", 0.1527, 0.3473, 0.9642], ["B", 0.3465, 0.0856, 0.7732], ["O", 0.0181, 0.011, 0.9617], ["O", 0.6941, 0.445, 0.7556], ["O", 0.9136, 0.0491, 0.7263], ["O", 0.0384, 0.0932, 0.7873], ["O", 0.4884, 0.2468, 0.9034], ["O", 0.3433, 0.1851, 0.6573], ["O", 0.8206, 0.6456, 0.7117], ["O", 0.2148, 0.0743, 0.8357], ["Tm", 0.4649, 0.1228, 0.6855], ["Tm", 0.6458, 0.356, 0.8653], ["B", 0.586, 0.401, 0.7342], ["O", 0.3445, 0.71, 0.6563], ["O", 0.6727, 0.3312, 0.9608], ["Tm", 0.9113, 0.4773, 0.9147], ["O", 0.5812, 0.6297, 0.9238], ["B", 0.8036, 0.7163, 0.7364], ["O", 0.9392, 0.4827, 0.7906], ["O", 0.7082, 0.3161, 0.8149], ["O", 0.8095, 0.8263, 0.8104], ["O", 0.5149, 0.5065, 0.9676], ["Tm", 0.9751, 0.1586, 0.6852], ["Tm", 0.52, 0.8131, 0.934], ["O", 0.8246, 0.659, 0.6567], ["Tm", 0.3013, 0.8648, 0.7388], ["Tm", 0.5514, 0.7316, 0.8223], ["O", 0.4288, 0.8733, 0.6998], ["B", 0.9769, 0.6624, 0.8407], ["O", 0.6726, 0.5842, 0.8297], ["O", 0.1463, 0.335, 0.7152], ["O", 0.0773, 0.6473, 0.8887], ["O", 0.5107, 0.9852, 0.962], ["O", 0.0107, 0.8127, 0.911], ["Tm", 0.0505, 0.9138, 0.8063], ["O", 0.1708, 0.3419, 0.6579], ["B", 0.633, 0.6415, 0.9549], ["O", 0.5868, 0.3344, 0.7077], ["Tm", 0.0115, 0.2482, 0.7579], ["O", 0.1752, 0.8434, 0.9628], ["Tm", 0.8014, 0.9336, 0.7676], ["O", 0.3457, 0.1865, 0.9619], ["O", 0.6043, 0.9562, 0.8361], ["O", 0.7646, 0.9337, 0.9156], ["Tm", 0.0662, 0.8664, 0.6897], ["O", 0.4432, 0.2956, 0.8376], ["B", 0.3632, 0.1445, 0.8361], ["O", 0.6488, 0.3018, 0.6543], ["O", 0.1867, 0.2006, 0.9106], ["O", 0.7973, 0.1309, 0.7748], ["O", 0.0218, 0.4888, 0.9628], ["O", 0.1749, 0.8429, 0.6549], ["Tm", 0.162, 0.5398, 0.6948], ["O", 0.4891, 0.9761, 0.653], ["Tm", 0.343, 0.3636, 0.6925], ["Tm", 0.6085, 0.0769, 0.7968], ["O", 0.004, 0.0009, 0.6585], ["O", 0.6463, 0.7805, 0.9672], ["O", 0.252, 0.6533, 0.7586], ["O", 0.8898, 0.5096, 0.8417], ["O", 0.0462, 0.3733, 0.9206], ["Tm", 0.2238, 0.276, 0.816], ["O", 0.2147, 0.3246, 0.8627], ["O", 0.2659, 0.0183, 0.7099], ["O", 0.9814, 0.1365, 0.8802], ["O", 0.5345, 0.9554, 0.8973], ["O", 0.8264, 0.1669, 0.9622], ["Tm", 0.4117, 0.3622, 0.9272], ["O", 0.9081, 0.7694, 0.7579], ["O", 0.7524, 0.5223, 0.8964], ["O", 0.4052, 0.5855, 0.703], ["O", 0.2209, 0.9514, 0.775], ["B", 0.0825, 0.4111, 0.9494], ["Tm", 0.9372, 0.5687, 0.7472], ["Tm", 0.6005, 0.1609, 0.9284], ["O", 0.3611, 0.2131, 0.7827], ["B", 0.4218, 0.8467, 0.6699], ["O", 0.1017, 0.7306, 0.8247], ["Tm", 0.7473, 0.0267, 0.8738], ["B", 0.778, 0.7321, 0.8368], ["O", 0.9351, 0.4195, 0.7158], ["Tm", 0.813, 0.4627, 0.6809], ["B", 0.8467, 0.4309, 0.8141]]}, "definitions": "The barrier for holes is the channel's valence edge less the insulator's, and that for electrons is the insulator's conduction edge less the channel's. By our own rule, the glass's valence edge passes over one filled level for every 20 anions, which in oxides usually puts it 0.2 to 0.7 eV under the highest, and with nitrogen can put it further. Its conduction edge passes over up to as many empty levels that are spread over fewer than ten atoms.", "run_times": ["r²SCAN and HSE06 on the channel's crystal in our DFT code (8 atoms): 8 s on 16 vCPUs (Intel Xeon).", "melt, quench and vibrations of the glass with PET-MAD, 6 runs (100 atoms): 1,548 to 2,704 s each on 4 vCPUs (AMD EPYC).", "r²SCAN relaxation of the glass in our DFT code, 6 runs (100 atoms): 203 to 672 s each on 16 vCPUs (Intel Xeon).", "levels of the glass in our DFT code, once with HSE06 and twice with dielectric-dependent PBE0, 6 runs (100 atoms): 227 to 476 s each on 16 vCPUs (Intel Xeon).", "melt and quench of the insulator on the channel with PET-MAD, 10 runs (280 atoms): 1,419 to 1,628 s each on 16 vCPUs (AMD EPYC).", "r²SCAN relaxation of the stack in our DFT code, 10 runs (376 atoms): 311 to 548 s each on 16 vCPUs (Intel Xeon)."]}